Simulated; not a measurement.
{"property": "binding of a point defect to a dislocation", "host": "SiC", "host_structure": "zinc-blende", "dislocation": "30° Shockley partial", "burgers_vector": "1/6⟨112⟩, 1.78 Å long", "line": "⟨110⟩", "glide_plane": "{111}", "core": "Si core", "form": "glide set, with its core atoms paired along the line", "defect": "interstitial Na", "series": ["Interstitials at the 30° Shockley partial (Si core) in 3C-SiC, by defect", "Interstitial Na at the dislocations of 3C-SiC, by dislocation"], "definition": "The defect's energy in the perfect crystal less that at its best place found at the core, each over the same cell without it, so that a positive value means attraction. The defect is defined by the atoms added and removed, and may take any shape. The main value has the Fermi level at the middle of each method's own gap, and on each side the charge that HSE06 makes stable there, among those found. The cores' own bands keep their filling.", "cell": "A periodic cell of 576 atoms, 12.3 Å long along the line, has two straight dislocations of opposite sign, joined by a ribbon of intrinsic stacking fault. Each lies 15 Å from the nearest other, and the cell was strained to cancel its mean stress, except along the line. The two cores are chemically unlike. One dislocation takes the defect.", "method": "Plane-wave PAW DFT in our DFT code, at 0 K, with no vibrations or spin–orbit coupling. Every run has a cutoff of 330 eV (the middle of its fade, and below the program's default for many elements) and Gaussian smearing of 0.01 eV. r²SCAN relaxed the structures, at its own lattice. The values in HSE06 and a dielectric-dependent r²SCAN hybrid (15.3% exact exchange, which is 1/ε∞ in r²SCAN) are single points on those. Each supercell's energy follows our DFT code's search for lower electronic states, magnetic ones included. The reference is a perfect supercell of 576 atoms with the same length along the line. Forces are under 0.02 eV/Å, at the k-point (¼, ¼, ¼). Charged cells have Kumagai and Oba's correction, with r²SCAN's static permittivity (a mean of 9.8), and the two cells are aligned by the potential at the atoms farthest from the cores. A charge counts only where our own test finds its carriers bound to the defect, and not spread through the cell or along a core. A carrier that only a hybrid's own relaxation would trap is missed.", "search": "At the core the learned potential PET-MAD made 96 relaxations, from unlike hollows and other places and from random leaps. At each charge of the main search another learned potential relaxed 76 starts. In 80 more in all, the interstitial had changed places with a near atom. DFT relaxed 5 structures: the lowest of those, and at other charges its own lowest and some with a bond opened. The perfect crystal was searched likewise, with 6 in DFT.", "known_errors": "This kind of calculation missed its small check against measurements. In Si, r²SCAN binds neutral O 44% and neutral B 90% more strongly than measured, and neutral Au 53% more weakly, though measurements average over sites. A weaker check of sites, mostly against images of nitride alloys, passed with 9 of 10: in eight cases in GaN, AlN and diamond (four from one experiment) r²SCAN puts the solute on the observed side of the core, as its size alone would, and in GaN it picks the dislocation that gathers more Al, but not the one that gathers more Mg. Binding energies in other hosts, and the charge levels, are unchecked. In 15 repeats, a cell with 1.8 times the atoms changed r²SCAN's binding by 0.025 eV (3%) on average, and by up to 0.08 eV (20%) for a charged dopant in GaAs. In 5, a longer line changed it by 0.016 eV (1%) on average. In 29 random cases, two searches from different seeds, one twice as wide and neither with exchanges of atoms, gave main values within 0.05 eV in 25. For a vacancy and an interstitial in SiC they differed by 0.6 and 0.7 eV (19 and 66%). In 6 cases the energy at some charge differed by over 0.1 eV, so the other charges and the levels are less sure. On 67 bindings in 14 semiconductors, r²SCAN in VASP differed by 0.024 eV (2%) on average, and at most by 0.18 eV (43%), for Cu in InP. That leaves out five in which VASP ended in another spin state, and those in which it gave no value. In 58 tests of r²SCAN, PBEsol and RPBE on small cells, these settings gave forces within 0.5% of those at 600 eV with the default cores.", "charge": {"at_the_core": 1, "in_the_perfect_crystal": 1}, "binding_energy_eV": {"r²SCAN": 3.94, "HSE06": 3.91, "dielectric-dependent r²SCAN hybrid": 3.95}, "agreement": "All find attraction. They span 0.04 eV, or 1% of their mean size.", "by_charge": {"+3": {"r²SCAN at the core": "5 C + 4 Si at 2.12–2.49 Å, 0.0 μB, but not stable while the clean core is neutral, so the core itself may hold these carriers", "r²SCAN in the perfect crystal": "leaves holes in a band"}, "+2": {"r²SCAN at the core": "5 C + 4 Si at 2.13–2.45 Å, 1.0 μB, but not stable while the clean core is neutral, so the core itself may hold these carriers", "r²SCAN in the perfect crystal": "not calculated"}, "+1": {"r²SCAN at the core": "5 C + 4 Si at 2.13–2.45 Å, 0.0 μB", "r²SCAN in the perfect crystal": "4 C + 6 Si at 1.99–2.33 Å, 0.0 μB", "binding_eV": {"r²SCAN": 3.94, "HSE06": 3.91}}, "0": {"r²SCAN at the core": "leaves electrons in a band", "r²SCAN in the perfect crystal": "leaves electrons in a band"}, "−1": {"r²SCAN at the core": "leaves electrons in a band", "r²SCAN in the perfect crystal": "leaves electrons in a band"}}, "charge_levels": {"about": "Transitions between the charges that count, in eV above the perfect crystal's valence edge, so with no shallow, hydrogen-like ones. HSE06 has only the charges that r²SCAN makes stable in or near its gap, at the core or in the crystal. The core's are given only within the window in which the clean core stays neutral, as judged by the clean array's bands and by opening a bond to trap two carriers.", "r²SCAN": {"crystal's_gap": 1.72, "in_the_perfect_crystal": "none found", "window": [0.49, 1.72], "at_the_core": "none found", "binding_eV_with_the_Fermi_level_at_the_window's_ends": [3.94, 3.94]}, "HSE06": {"crystal's_gap": 2.23, "in_the_perfect_crystal": "none found", "window": [0.77, 2.23], "at_the_core": "none found", "binding_eV_with_the_Fermi_level_at_the_window's_ends": [3.91, 3.91]}}, "structures_in_r²SCAN": {"about": "Of the main states. Atoms are given in Å from the guest, with z along the line, and at the core y normal to {111}. The crystal's nearest neighbours are 1.89 Å apart. An interstitial's clean site is the six nearest atoms of the clean cell. A Löwdin charge depends on its basis, and suits only a comparison of the two places.", "clean_core": {"period_ang": 6.16, "in_6.16_ang_of_line": {"rings_of_3_4_5_or_7_atoms": {"5": 3}, "atoms_without_their_four_usual_neighbours": {"Si bonded to 3 C and 1 Si": 2}}, "shortest_and_longest_bonds_ang": {"Si–C": [1.84, 2.0], "Si–Si": [2.37, 2.37]}, "least_and_greatest_bond_angle_deg": [91, 124]}, "at_the_core": {"ang_from_the_core's_middle": 0.6, "side": "away from the extra half-plane (stretched)", "clean_site's_Voronoi_volume_percent_over_the_crystal's": 7.7, "electron's_potential_energy_at_the_clean_site_over_the_far_atoms'_eV": -0.01, "nearest_atoms": "5 C + 4 Si at 2.13–2.45 Å", "host_atoms_that_moved_over_0.3_bonds": 0, "Lowdin_charge_e": 0.81, "moment_added_to_the_cell_muB": 0.0, "charge_correction_eV": 0.1, "atoms": ["Na 0.00 0.00 0.00", "C 1.60 0.35 1.37", "C -1.64 0.36 -1.34", "C -0.45 -2.15 0.66", "Si -0.03 1.22 -2.05", "Si -0.01 1.22 2.07", "C 1.60 0.33 -1.77", "Si 1.47 -1.62 1.05", "Si -1.52 -1.58 -1.07", "C -1.64 0.34 1.79", "Si 2.51 0.99 -0.21", "Si -2.54 0.99 0.24", "Si -1.43 -1.54 2.11", "Si 1.40 -1.56 -2.11", "C 2.30 -2.20 -0.54", "C -0.45 -2.14 -2.46", "C 0.00 2.99 -1.51", "C -0.01 3.00 1.59"]}, "in_the_perfect_crystal": {"nearest_atoms": "4 C + 6 Si at 1.99–2.33 Å", "host_atoms_that_moved_over_0.3_bonds": 0, "Lowdin_charge_e": 0.8, "moment_added_to_the_cell_muB": 0.0, "charge_correction_eV": 0.1, "atoms": ["Na 0.00 0.00 0.00", "C -0.94 0.66 -1.62", "C 1.87 0.67 0.00", "C -0.94 0.66 1.62", "C 0.00 -1.99 0.00", "Si 0.95 1.35 -1.64", "Si 0.95 1.35 1.64", "Si -0.95 -1.34 -1.64", "Si -0.95 -1.34 1.64", "Si 1.90 -1.34 0.00", "Si -1.90 1.34 0.00"]}}, "run_times": ["r²SCAN relaxation of the host alone in the dipole's cell, with a search for lower electronic states, in our DFT code (576 atoms): 290 s on 16 vCPUs (AMD EPYC).", "a search of a defect's sites and shapes, with the learned potential PET-MAD, 2 runs (576 atoms): 459 to 501 s each on 16 vCPUs (AMD EPYC, Intel Xeon).", "r²SCAN relaxation of the defect in the dipole's cell, with a search for lower electronic states, in our DFT code, 5 runs (577 atoms): 19 to 49 s each on one H100.", "relaxations with a learned potential, and not DFT, 12 runs (577 atoms): 9 to 23 s each on one shared H100.", "r²SCAN relaxation of the host after the guest has left, in the dipole's cell, with a search for lower electronic states, in our DFT code (576 atoms): 19 s on one H100.", "HSE06 single point of the defect in the dipole's cell, with a search for lower electronic states, in our DFT code, 2 runs (577 atoms): 30 to 35 s each on one H100.", "HSE06 single point of the host alone in the dipole's cell, with a search for lower electronic states, in our DFT code (576 atoms): 27 s on one H200.", "r²SCAN relaxation of carriers that the clean core traps, in the dipole's cell, with a search for lower electronic states, in our DFT code, 2 runs (576 atoms): 298 to 303 s each on 16 vCPUs (AMD EPYC).", "HSE06 single point of carriers that the clean core traps, in the dipole's cell, with a search for lower electronic states, in our DFT code (576 atoms): 28 s on one H200.", "dielectric-dependent r²SCAN hybrid single point of the defect in the dipole's cell, with a search for lower electronic states, in our DFT code (577 atoms): 40 s on one H100.", "dielectric-dependent r²SCAN hybrid single point of the host alone in the dipole's cell, with a search for lower electronic states, in our DFT code (576 atoms): 38 s on one H200.", "r²SCAN relaxation of the host alone in the perfect supercell, with a search for lower electronic states, in our DFT code (576 atoms): 245 s on 16 vCPUs (AMD EPYC).", "r²SCAN relaxation of the defect in the perfect supercell, with a search for lower electronic states, in our DFT code, 6 runs (577 atoms): 18 to 35 s each on one H100.", "HSE06 single point of the defect in the perfect supercell, with a search for lower electronic states, in our DFT code (577 atoms): 30 s on one H100.", "HSE06 single point of the host alone in the perfect supercell, with a search for lower electronic states, in our DFT code (576 atoms): 29 s on one H200.", "dielectric-dependent r²SCAN hybrid single point of the defect in the perfect supercell, with a search for lower electronic states, in our DFT code (577 atoms): 40 s on one H100.", "dielectric-dependent r²SCAN hybrid single point of the host alone in the perfect supercell, with a search for lower electronic states, in our DFT code (576 atoms): 36 s on one H200."]}